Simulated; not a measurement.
{"reaction": "[Pb(C₂H₄NO₂)(H₂O)₃]⁺ + C₂H₄NO₂⁻ ⇌ [Pb(C₂H₄NO₂)₂] + 3 H₂O", "what": "Binding of C₂H₄NO₂⁻, to give Pb(II) with 2 × glycinate, at a net charge of 0", "ligand": {"name": "glycinate", "as_a_neutral_molecule": "C₂H₅NO₂", "SMILES_without_its_movable_protons,_and_with_its_donors_numbered": "[NH2:1]CC([O-:2])=[O:3]"}, "about": "An equilibrium in water at 25 °C and infinite dilution, of the sort that decides what wet etches, cleans and polishes dissolve and keep in solution. A complex here has one central atom, and is given in its lowest form found, with whatever number of bound waters that has. Ions and ligands are crossed to fill series, so many of these species would really precipitate, polymerise or react further, or form too slowly to be seen, and none of that is considered.", "series": ["Binding of C₂H₄NO₂⁻, to give M(II) with 2 × glycinate, at a net charge of 0", "Binding of L, with a charge of −1, to give Pb(II) with 2 × L, at a net charge of 0", "Binding of C₂H₄NO₂⁻, to give Pb(II) with n × glycinate, at a net charge of +2 − n"], "method": {"solvent": "There are two models of the water, both inside a continuum. The fuller one gives each solute 12 explicit outer waters, beyond any that are bound to its centre. The other has no outer waters. The continuum has no hydrogen bonds, and hydrates small or highly charged ions too weakly, so without outer waters a reaction that neutralises charge is often too favourable by many powers of ten.", "structures": "The learned potential OrbMol-v2, with a cheap continuum and corrections from DFT, searched the number of bound waters, the donors, the protons' places, the shape and the conformation. The lowest forms were then relaxed in B3LYP-D4 by PySCF, in C-PCM water with SMD's radii, with def2-SVP on H to F, def2-TZVP on heavier atoms (less the main groups' f functions), and diffuse functions on N, chalcogens and halogens. They were ranked by their free energy in ωB97M-V, the main method, less 8 kJ/mol for each bound water, which is our estimate of its gain from outer waters. The lowest was given outer waters, as were any close second and any likely form with one or two more bound waters, which may last only among outer ones. The lowest of those was then taken, by that method and the potential's vibrations, or by DFT's own where those were in doubt. It's used in every method. The model with no outer waters uses the form from which that cluster was begun, which needn't be its own lowest. Except under its clusters, a species is described below as it is with no outer waters.", "outer_waters": "The learned potential searched about 250 arrangements of the outer waters on that form, and B3LYP-D4 relaxed the whole of the likeliest cluster in which the solute keeps its protons and ligands. Its vibrations are from one-sided differences of DFT's forces, less the potential's estimate of their anharmonic error. A solute X has the chemical potential of X(H₂O)₁₂, less that of (H₂O)₁₂ at a twelfth of the liquid's concentration. One minimum so stands for the liquid's many arrangements. Bound waters may come off as it relaxes, which leaves more than 12 outer ones, and those further ones are subtracted at water's own chemical potential. The solute's conformation isn't searched again among the waters, so it may keep an inner hydrogen bond that they would really open. A free ligand, or an ion with only water's ligands, usually has the mean of two or three independent searches. Any CCSD(T) value with outer waters is ωB97M-V's, plus what CCSD(T) changes in the reaction without them, in which each proton is for this counted as H₃O⁺ less H₂O. There is none if a species has another form among the waters.", "free_energies": "All methods share the terms for nuclear motion: a rigid rotor with B3LYP-D4's unscaled harmonic vibrations, from differences of its forces, with Grimme's free-rotor entropy for modes under about 100 cm⁻¹. Small imaginary wavenumbers, which waters' nearly free turns often give, count as real. The terms include the spin's multiplicity and the symmetry number, which for a complex and its clusters is that of its donors on the nearest ideal polyhedron, halved if it's chiral and its ligand isn't. A linear complex has the whole molecule's, if that is larger. Other forms, conformers and orbital degeneracy aren't counted. Solutes are at 1 mol/L, and water is the pure liquid.", "energies": "Final energies are single points by PySCF, in the def2-TZVPD basis with density fitting, in SMD's continuum of water at 25 °C, with SMD18's radii for Br and I and at least 2 Å for each metal. Elements past Kr have def2's scalar-relativistic core potentials, and there is no other relativity, no spin–orbit coupling and no counterpoise correction. The second continuum is C-PCM, with 1.2 times the van der Waals radii (1.32 Å for H, and at least 2.4 Å for metals) and no surface tensions. The values in a vacuum are on the same structures. There most ions with two or more negative charges don't bind their last electrons, which only the basis holds in. CCSD(T) is a composite estimate of its basis limit in a vacuum, with ωB97M-V's solvation energy added: Hartree–Fock in quadruple zeta, MP2's correlation extrapolated from triple and quadruple zeta (both by PySCF), and Psi4's DLPNO-CCSD(T) less its local MP2 in triple zeta, with its normal cut-offs, but for a tight one on pairs and looser ones on triples. The bases are jun-cc-pV(n+d)Z for H, B to F and Al to Cl, cc-pwCVnZ for the d block, and aug-cc-pwCVnZ less its highest diffuse shell for the heavier p block, with core potentials from Cu on. The d block's outer cores and the heavier p block's d shells are correlated, and other cores are frozen. On 14 small reactions of ours, the local approximation was 0.014 eV (0.6% of their mean size) from canonical CCSD(T) on average, and at most 0.04 eV (3%), and bound every complex a little too weakly.", "water": "With outer waters, a water molecule's chemical potential is the step from (H₂O)₁₂ to (H₂O)₁₃, by the means of about 16 searches of each. Without them, it's that of one molecule in the continuum, at 55.34 mol/L.", "properties": "Charges, spins and Wiberg's bond orders are of ωB97M-V's orbitals in SMD, in intrinsic atomic orbitals that are built on the free atoms' Hartree–Fock orbitals. The frontier levels are that calculation's too, where the lowest empty one is often a diffuse state, and the dipole is about the centre of mass.", "tests": "Of 464 species that were searched again with twice the starts, 13 came out over 14 kJ/mol lower with outer waters, which is 2.5 powers of ten in a constant, and 13 as much higher. The largest fall was 25 kJ/mol. Of 925 searches of outer waters on ions that had several, 1 ended over 25 kJ/mol above their middle one, or the lower of two. Such a stray is left out, but wouldn't be noticed in a complex with a ligand, which nearly always has only one. In 189 reactions with no outer waters, ωB97M-V/def2-QZVPPD was 2.9 kJ/mol from the main method on average (4.2% of their free energies' mean size). In 189 reactions with no outer waters, ωB97M-V by Psi4 was 0.9 kJ/mol from the main method on average (1.3% of their free energies' mean size).", "runs": "The runs below include those on rival forms, whose warnings needn't apply to the forms that are used."}, "results": [{"model": "with 12 outer waters", "equation": "[Pb(C₂H₄NO₂)(H₂O)₃]⁺ + C₂H₄NO₂⁻ ⇌ [Pb(C₂H₄NO₂)₂] + 3 H₂O", "known_error": "Against 553 binding constants that were measured, or follow from measured constants, ωB97M-V's values with 12 outer waters were 2.5 powers of ten off on average (50% of their mean size), with a mean error of +1.8. The other methods' average misses were: PBE0-D3(BJ) 3.3, r²SCAN-D4 2.9, CCSD(T) 2.5 (on 131). Between like-charged cases that differ only in the ion or the ligand, the 2741 changes were off by 67% of their measured mean size, and 92% of the 1754 of a power of ten or more had the right sign. Within one oxidation state, the 2708 changes were off by 67% of their measured mean size, and 92% of the 1736 of a power of ten or more had the right sign. The check of ωB97M-V, whose marks were 2 powers of ten, 50% and 85%, was missed. For the 172 with a ligand that we class, like this one, as binding by two donors, the mean error was +2.3, with a standard deviation of 1.8. For the 47 with this case's charges, the mean error was +0.0, with a standard deviation of 2.1. For the 24 with this ion, the mean error was +0.6, with a standard deviation of 2.6. For the 20 with this ligand, the mean error was +0.5, with a standard deviation of 1.9.", "scatter": "Independent searches of one solute's outer waters scatter by about 6 kJ/mol, which here is a standard deviation of about 1.5 in the value.", "log₁₀ K of binding": {"ωB97M-V": 2.6, "PBE0-D3(BJ)": 4.0, "r²SCAN-D4": 2.5, "CCSD(T)": 3.8}, "agreement": "The 4 methods agree in sign, and span 1.5, or 58% of ωB97M-V's value. They share the structures and the model of the water, whose errors aren't in that spread."}, {"model": "with no outer waters", "equation": "[Pb(C₂H₄NO₂)(H₂O)₃]⁺ + C₂H₄NO₂⁻ ⇌ [Pb(C₂H₄NO₂)₂] + 3 H₂O", "known_error": "Against 553 binding constants that were measured, or follow from measured constants, ωB97M-V's values with no outer waters were 9.3 powers of ten off on average (185% of their mean size), with a mean error of +9.3. The other methods' average misses were: PBE0-D3(BJ) 10.0, r²SCAN-D4 10.1, LC-ωPBE-D3(BJ) 10.4, CCSD(T) 9.1 (on 188). Between like-charged cases that differ only in the ion or the ligand, the 2741 changes were off by 121% of their measured mean size, and 93% of the 1754 of a power of ten or more had the right sign. Within one oxidation state, the 2708 changes were off by 120% of their measured mean size, and 93% of the 1736 of a power of ten or more had the right sign. The check of ωB97M-V, whose marks were 2 powers of ten, 50% and 85%, was missed. For the 172 with a ligand that we class, like this one, as binding by two donors, the mean error was +9.8, with a standard deviation of 4.6. For the 47 with this case's charges, the mean error was +7.4, with a standard deviation of 4.2. For the 24 with this ion, the mean error was +7.2, with a standard deviation of 5.2. For the 20 with this ligand, the mean error was +7.0, with a standard deviation of 3.0.", "log₁₀ K of binding": {"ωB97M-V": 10.0, "PBE0-D3(BJ)": 10.9, "r²SCAN-D4": 10.1, "LC-ωPBE-D3(BJ)": 11.6, "CCSD(T)": 11.2}, "agreement": "The 5 methods agree in sign, and span 1.6, or 16% of ωB97M-V's value. They share the structures and the model of the water, whose errors aren't in that spread.", "in_another_continuum": {"ωB97M-V in C-PCM": 12.8}}], "free_energy's_parts_kJ_per_mol": {"ωB97M-V energy in a vacuum": -455.1, "ωB97M-V SMD solvation": 418.4, "B3LYP-D4 nuclear motion, with spin and symmetry": -20.6, "total with no outer waters": -57.3, "ωB97M-V change to the model with outer waters": 42.6, "total with 12 outer waters": -14.7}, "second_search": {"about": "The species were searched again, with twice the starts and other random numbers, and their outer waters once more. The record's other values are the first search's.", "equation": "[Pb(C₂H₄NO₂)(H₂O)₃]⁺ + C₂H₄NO₂⁻ ⇌ [Pb(C₂H₄NO₂)₂(H₂O)] + 2 H₂O", "ωB97M-V's log₁₀ K of binding": {"with 12 outer waters": 4.2, "with no outer waters": 8.8}, "ωB97M-V_free_energy_above_the_first_search's_form_with_no_outer_waters_kJ_per_mol": {"[Pb(C₂H₄NO₂)(H₂O)₃]⁺": -2.3, "C₂H₄NO₂⁻": -4.5, "[Pb(C₂H₄NO₂)₂]": 0.0}}, "species": [{"species": "[Pb(C₂H₄NO₂)(H₂O)₃]⁺", "spin": "singlet", "coordination_number": 5, "shape": "irregular, and nearest to square pyramidal", "opposite_each_other": ["H₂O and H₂O"], "bonds_to_the_centre": [{"donor": "carboxyl O of C₂H₄NO₂", "B3LYP-D4_lengths_Å": [2.424], "ωB97M-V_bond_orders": [0.32]}, {"donor": "amine N of C₂H₄NO₂", "B3LYP-D4_lengths_Å": [2.471], "ωB97M-V_bond_orders": [0.38]}, {"donor": "H₂O", "B3LYP-D4_lengths_Å": [2.632, 2.642, 2.709], "ωB97M-V_bond_orders": [0.2, 0.2, 0.17]}], "ωB97M-V_charges_e": {"Pb": 1.27, "C₂H₄NO₂": -0.58, "H₂O, on average": 0.1}, "most_positive_proton": {"on": "O", "ωB97M-V_charge_e": 0.425, "B3LYP-D4_bond_length_Å": 0.971}, "ωB97M-V_levels_eV": {"highest filled": -9.989, "lowest empty": 0.616}, "ωB97M-V_dipole_D": 14.53, "ωB97M-V_SMD_solvation_energy_kJ_per_mol": -417.4, "CCSD_T1_diagnostic": 0.0144, "B3LYP-D4_zero_point_energy_kJ_per_mol": 367.6, "symmetry_number": 1, "searched": {"relaxations by the learned potential": 528, "constitutions ranked by DFT": 94, "forms that DFT began to relax": 16}, "other_forms": [{"form": "[Pb(C₂H₄NO₂)(H₂O)₂]⁺", "spin": "singlet", "shape": "seesaw", "donors": {"amine N of C₂H₄NO₂": 1, "carboxyl O of C₂H₄NO₂": 1, "H₂O": 2}, "free_energy_above_it_with_no_outer_waters_kJ_per_mol": {"ωB97M-V": -7.5, "PBE0-D3(BJ)": -8.0, "r²SCAN-D4": -4.9, "LC-ωPBE-D3(BJ)": -10.1}}, {"form": "[Pb(C₂H₄NO₂)(H₂O)]⁺", "spin": "singlet", "shape": "trigonal pyramidal", "donors": {"amine N of C₂H₄NO₂": 1, "carboxyl O of C₂H₄NO₂": 1, "H₂O": 1}, "free_energy_above_it_with_no_outer_waters_kJ_per_mol": {"ωB97M-V": -8.6, "PBE0-D3(BJ)": -10.0, "r²SCAN-D4": -4.0, "LC-ωPBE-D3(BJ)": -13.6}}], "forms_compared_with_outer_waters": {"about": "Each is from its own search, and as DFT left it. Their free energies are by ωB97M-V and the learned potential's vibrations, and are unsure by about 10 kJ/mol. ", "forms": [{"form": "[Pb(C₂H₄NO₂)(H₂O)₃]⁺", "spin": "singlet", "shape": "square pyramidal", "donors": {"amine N of C₂H₄NO₂": 1, "carboxyl O of C₂H₄NO₂": 1, "H₂O": 3}, "free_energy_kJ_per_mol": 0}, {"form": "[Pb(C₂H₄NO₂)(H₂O)₂]⁺", "spin": "singlet", "shape": "seesaw", "donors": {"amine N of C₂H₄NO₂": 1, "carboxyl O of C₂H₄NO₂": 1, "H₂O": 2}, "free_energy_kJ_per_mol": 8}]}, "its_clusters_with_outer_waters": [{"hydrogen_bonds_given_to_the_outer_waters": 5, "hydrogen_bonds_taken_from_them": 3, "ωB97M-V_charge_on_them_e": 0.22, "B3LYP-D4_bonds_to_the_centre_Å": {"carboxyl O of C₂H₄NO₂": [2.437], "amine N of C₂H₄NO₂": [2.516], "H₂O": [2.621, 2.634, 2.77]}, "ωB97M-V_chemical_potential_less_that_with_no_outer_waters_kJ_per_mol": -4.1}]}, {"species": "C₂H₄NO₂⁻", "spin": "singlet", "most_positive_proton": {"on": "N", "ωB97M-V_charge_e": 0.298, "B3LYP-D4_bond_length_Å": 1.021}, "ωB97M-V_most_negative_donor's_charge_e": -0.8, "ωB97M-V_levels_eV": {"highest filled": -9.152, "lowest empty": 1.204}, "ωB97M-V_dipole_D": 8.14, "ωB97M-V_SMD_solvation_energy_kJ_per_mol": -314.9, "CCSD_T1_diagnostic": 0.0159, "B3LYP-D4_zero_point_energy_kJ_per_mol": 174.2, "symmetry_number": 1, "searched": {"relaxations by the learned potential": 132, "constitutions ranked by DFT": 1, "forms that DFT began to relax": 1}, "its_clusters_with_outer_waters": [{"hydrogen_bonds_given_to_the_outer_waters": 0, "hydrogen_bonds_taken_from_them": 6, "ωB97M-V_charge_on_them_e": -0.44, "ωB97M-V_chemical_potential_less_that_with_no_outer_waters_kJ_per_mol": -21.5}, {"hydrogen_bonds_given_to_the_outer_waters": 0, "hydrogen_bonds_taken_from_them": 6, "ωB97M-V_charge_on_them_e": -0.46, "ωB97M-V_chemical_potential_less_that_with_no_outer_waters_kJ_per_mol": -17.7}, {"hydrogen_bonds_given_to_the_outer_waters": 0, "hydrogen_bonds_taken_from_them": 5, "ωB97M-V_charge_on_them_e": -0.42, "ωB97M-V_chemical_potential_less_that_with_no_outer_waters_kJ_per_mol": -10.9}]}, {"species": "[Pb(C₂H₄NO₂)₂]", "spin": "singlet", "coordination_number": 4, "shape": "distorted seesaw", "bonds_to_the_centre": [{"donor": "carboxyl O of C₂H₄NO₂", "B3LYP-D4_lengths_Å": [2.485, 2.487], "ωB97M-V_bond_orders": [0.28, 0.28]}, {"donor": "amine N of C₂H₄NO₂", "B3LYP-D4_lengths_Å": [2.49, 2.491], "ωB97M-V_bond_orders": [0.37, 0.37]}], "ωB97M-V_charges_e": {"Pb": 1.21, "C₂H₄NO₂, on average": -0.61}, "most_positive_proton": {"on": "N", "ωB97M-V_charge_e": 0.333, "B3LYP-D4_bond_length_Å": 1.022}, "ωB97M-V_levels_eV": {"highest filled": -9.596, "lowest empty": 0.779}, "ωB97M-V_dipole_D": 5.09, "ωB97M-V_SMD_solvation_energy_kJ_per_mol": -221.5, "CCSD_T1_diagnostic": 0.0163, "B3LYP-D4_zero_point_energy_kJ_per_mol": 364.4, "symmetry_number": 1.0, "searched": {"relaxations by the learned potential": 264, "constitutions ranked by DFT": 32, "forms that DFT began to relax": 9}, "other_forms": [{"form": "[Pb(C₂H₄NO₂)₂(H₂O)]", "spin": "singlet", "shape": "square pyramidal", "donors": {"amine N of C₂H₄NO₂": 2, "carboxyl O of C₂H₄NO₂": 2, "H₂O": 1}, "free_energy_above_it_with_no_outer_waters_kJ_per_mol": {"ωB97M-V": 15.8, "PBE0-D3(BJ)": 17.5, "r²SCAN-D4": 14.0, "LC-ωPBE-D3(BJ)": 19.1}}], "B3LYP-D4_harmonic_wavenumbers_cm⁻¹": "37 51 65 91 109 120 139 156 186 220 223 363 365 484 489 556 559 588 600 707 709 899 899 937 942 1047 1048 1081 1084 1158 1165 1308 1310 1354 1360 1400 1404 1437 1448 1587 1588 1598 1602 3062 3064 3118 3121 3482 3482 3557 3557", "B3LYP-D4_atoms_Å": "Pb 0.000 0.000 0.000; N 2.164 0.992 -0.731; C 3.128 -0.015 -1.192; C 2.995 -1.359 -0.464; O 1.901 -1.598 0.147; O 3.951 -2.158 -0.545; H 2.007 1.702 -1.449; H 2.523 1.483 0.092; H 4.167 0.335 -1.101; H 2.940 -0.217 -2.258; N -0.116 -1.004 -2.276; C -0.039 -0.001 -3.345; C -0.663 1.347 -2.959; O -0.828 1.592 -1.719; O -0.939 2.142 -3.882; H -1.013 -1.495 -2.306; H 0.610 -1.715 -2.390; H -0.507 -0.353 -4.277; H 1.022 0.198 -3.564", "forms_compared_with_outer_waters": {"about": "Each is from its own search, and as DFT left it. Their free energies are by ωB97M-V and the learned potential's vibrations, and are unsure by about 10 kJ/mol. ", "forms": [{"form": "[Pb(C₂H₄NO₂)₂]", "spin": "singlet", "shape": "pyramidal, with the ion at the apex", "donors": {"amine N of C₂H₄NO₂": 2, "carboxyl O of C₂H₄NO₂": 2}, "free_energy_kJ_per_mol": 0}, {"form": "[Pb(C₂H₄NO₂)₂(H₂O)]", "spin": "singlet", "shape": "square pyramidal", "donors": {"amine N of C₂H₄NO₂": 2, "carboxyl O of C₂H₄NO₂": 2, "H₂O": 1}, "free_energy_kJ_per_mol": 2}]}, "its_clusters_with_outer_waters": [{"hydrogen_bonds_given_to_the_outer_waters": 2, "hydrogen_bonds_taken_from_them": 5, "ωB97M-V_charge_on_them_e": -0.3, "B3LYP-D4_bonds_to_the_centre_Å": {"carboxyl O of C₂H₄NO₂": [2.422, 2.449], "amine N of C₂H₄NO₂": [2.537, 2.576]}, "ωB97M-V_chemical_potential_less_that_with_no_outer_waters_kJ_per_mol": -5.3}], "the_first_cluster's_B3LYP-D4_atoms_Å": "Pb 0.000 0.000 0.000; N 1.339 2.150 -0.137; C 2.128 2.198 -1.364; C 2.534 0.824 -1.879; O 2.070 -0.209 -1.291; O 3.290 0.779 -2.879; H 0.714 2.955 -0.090; H 1.936 2.199 0.692; H 3.042 2.804 -1.258; H 1.533 2.663 -2.160; N -0.631 -1.316 -2.122; C -0.584 -0.438 -3.289; C -0.958 1.005 -2.962; O -1.037 1.340 -1.730; O -1.139 1.799 -3.909; H -1.575 -1.678 -1.972; H -0.008 -2.118 -2.237; H -1.231 -0.781 -4.112; H 0.445 -0.412 -3.680; O 0.539 4.000 -3.980; H -0.076 3.232 -3.926; H 1.400 3.626 -4.283; O -1.321 4.409 1.695; H -1.619 4.175 0.786; H -0.456 4.861 1.557; O 2.277 3.188 2.581; H 1.398 2.840 2.875; H 2.769 3.374 3.394; O 1.248 5.434 1.205; H 1.163 5.258 0.242; H 1.711 4.661 1.596; O -1.967 3.761 -0.917; H -1.659 2.885 -1.259; H -2.491 4.172 -1.646; O -1.251 5.962 -4.615; H -0.514 5.323 -4.460; H -0.923 6.810 -4.278; O 3.163 -1.486 -4.498; H 3.245 -0.664 -3.963; H 2.838 -2.129 -3.836; O 0.384 5.173 -1.426; H 0.596 4.785 -2.304; H -0.458 4.722 -1.188; O -0.279 2.354 3.143; H -0.487 1.502 2.731; H -0.743 3.035 2.587; O 2.161 -2.792 -2.184; H 2.789 -3.322 -1.670; H 2.223 -1.878 -1.813; O -3.271 5.022 -2.989; H -3.797 4.423 -3.540; H -2.563 5.365 -3.589; O 2.936 2.817 -4.720; H 3.692 3.422 -4.680; H 3.129 2.122 -4.045"}], "run_times": ["a search by a learned potential (OrbMol-v2, with a cheap continuum), with single points by B3LYP-D4 in C-PCM water in PySCF, 3 runs (3 to 22 atoms): 18 to 358 s each on 8 vCPUs (AMD EPYC).", "relaxation of the likeliest forms by B3LYP-D4 in C-PCM water, in PySCF, 4 runs (22 to 28 atoms): 430 to 1,180 s each on 8 vCPUs (AMD EPYC, Intel Xeon).", "a search by a learned potential (OrbMol-v2, with a cheap continuum), with single points and forces by B3LYP-D4 in C-PCM water in PySCF, 2 runs (25 to 28 atoms): 492 to 631 s each on 8 vCPUs (AMD EPYC, Intel Xeon).", "relaxation of the likeliest forms by B3LYP-D4 in C-PCM water, in PySCF, 3 runs (3 to 9 atoms): 17 to 62 s each on 4 vCPUs (AMD EPYC).", "vibrations by B3LYP-D4 in C-PCM water, in PySCF, 5 runs (3 to 13 atoms): 5 to 437 s each on 4 vCPUs (AMD EPYC, Intel Xeon).", "def2-TZVPD single points in PySCF, in four functionals in SMD water, and in ωB97M-V also in C-PCM and a vacuum, 23 runs (3 to 25 atoms): 11 to 1,442 s each on 4 vCPUs (AMD EPYC, Intel Xeon).", "vibrations by B3LYP-D4 in C-PCM water, in PySCF, 8 runs (16 to 22 atoms): 206 to 657 s each on 16 vCPUs (AMD EPYC, Intel Xeon).", "a search for forms with more bound waters by a learned potential (OrbMol-v2, with a cheap continuum), with single points by B3LYP-D4 in C-PCM water in PySCF, 4 runs (25 to 28 atoms): 111 to 241 s each on 8 vCPUs (AMD EPYC, Intel Xeon).", "a search of outer waters by a learned potential (OrbMol-v2, with a cheap continuum), 15 runs (45 to 61 atoms): 615 to 1,733 s each on 32 vCPUs (AMD EPYC, Intel Xeon).", "relaxation with outer waters by B3LYP-D4 in C-PCM water, in PySCF, 14 runs (45 to 61 atoms): 525 to 1,390 s each on 16 vCPUs (AMD EPYC, Intel Xeon).", "def2-TZVPD single points in PySCF, in three functionals in SMD water, 9 runs (55 to 61 atoms): 668 to 1,213 s each on 32 vCPUs (AMD EPYC, Intel Xeon).", "def2-TZVPD single points in PySCF, in three functionals in SMD water, 6 runs (45 to 52 atoms): 602 to 1,675 s each on 16 vCPUs (AMD EPYC, Intel Xeon).", "vibrations with outer waters by B3LYP-D4 in C-PCM water, in PySCF, 14 runs (45 to 61 atoms): 1,414 to 3,264 s each on 32 vCPUs (AMD EPYC, Intel Xeon).", "a search by a learned potential (OrbMol-v2, with a cheap continuum), with single points and forces by B3LYP-D4 in C-PCM water in PySCF, 3 runs (28 to 34 atoms): 938 to 1,743 s each on 16 vCPUs (AMD EPYC, Intel Xeon).", "relaxation of the likeliest forms by B3LYP-D4 in C-PCM water, in PySCF, 2 runs (31 to 34 atoms): 953 to 1,760 s each on 16 vCPUs (AMD EPYC).", "def2-TZVPD single points in PySCF, in four functionals in SMD water, and in ωB97M-V also in C-PCM and a vacuum (25 atoms): 531 s on 8 vCPUs (AMD EPYC).", "relaxation with outer waters by B3LYP-D4 in C-PCM water, in PySCF (61 atoms): 983 s on 32 vCPUs (Intel Xeon).", "a search by a learned potential (OrbMol-v2, with a cheap continuum), with single points by B3LYP-D4 in C-PCM water in PySCF (9 atoms): 56 s on 16 vCPUs (AMD EPYC)."]}